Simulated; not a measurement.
{"material": "amorphous SiO₂/largely crystalline HfO₂ with an oxide layer of 75% Dy and 25% Gd", "family": "dipole layers between amorphous silica and largely crystalline hafnia", "design": {"dopant": "Gd", "codopant": "Dy", "share": 75}, "added_cations_1e14_per_cm2": {"Dy": 5.44, "Gd": 1.81}, "method": "Learned potentials made this structure. NEP89 quenched the two films, and PET-MAD relaxed them, and then, with every mass set to 25 u, melted the middle of the stack at 5000 K, held it at 3200 K for 4.5 ps, cooled it to 1400 K in 9 ps and then to 100 K, and relaxed it. r²SCAN in VASP at 420 eV (PAW, Γ point, dipole correction) then relaxed it for up to 12 steps, towards 0.12 eV/Å. Atoms tagged 0 stayed where the potentials put them, and those tagged 2 moved as one body. A threshold shift is the vacuum step of a blank, which is the same stack with a layer of HfO₂, less this stack's. The learned potential is poor for open 4f shells, so it melted Y in place of Dy, and only the DFT relaxation tells the two apart. There Dy is trivalent, with its 4f electrons held in the core, so their levels are left out of the gap. The learned potential is poor for open 4f shells, so it melted Y in place of Gd, and only the DFT relaxation tells the two apart. There Gd is trivalent, with its 4f electrons held in the core, so their levels are left out of the gap. Our DFT code has no PAW file of Eu, Gd or Yb with 4f in the core, so VASP calculated these cells. The undoped ones are our DFT code's.", "check_against_measurements": "This method missed its check: for six elements, differences between mean shifts were 0.32 V off, where 0.25 was allowed and predicting no change gives 0.44. That supports a large change's direction, and not its size. The other quantities are unchecked. Measured with Dy alone, in other stacks: about −0.25 V from a 1 nm cap, of which an unknown share reached the interface (Van Elshocht et al., Journal of Vacuum Science and Technology B 27, 209, 2009). Measured with Gd alone, in other stacks: about −0.35 V from a cap of unknown dose, though +0.11 V without the gate's silicon overlayer (Caraveo-Frescas et al., Applied Physics Letters, 2012).", "limits": "There is no silicon channel, gate metal or fixed charge, and the layer was put at the interface by hand. The potentials have no explicit long-range electrostatics. PET-MAD's energies favour large dipoles more than r²SCAN's do, so it probably exaggerates differences between layers. The slab's free faces can set its gap. The melt's height is fixed by an assumed volume for each oxide, which the added thickness mostly repeats.", "note": "This is one small glass. Its step scatters from glass to glass by 0.6 to 1.2 V, depending on the layer, so only the mean of many is a prediction. A state's shares are of its weight inside VASP's PAW spheres, and another division would give other shares.", "caution": "Some of these results are doubtful; see the notes after them.", "zero_of_the_shifts": "The blank only adds HfO₂ to HfO₂, which should shift nothing, yet its vacuum step lies 0.26 ± 0.05 V from that of the stack with no layer, for an unknown cause. So the zero of these shifts is unsure by about that much, and those from the blank were mostly more negative than the measured ones.", "threshold_shift_of_all_cells_V": {"mean": -0.451, "standard_error": 0.075, "cells": 128, "mean_from_the_stack_with_no_layer": -0.186}, "r2SCAN": {"vacuum_step_hafnia_less_silica_eV": -2.689, "slab_gap_eV": 3.227, "highest_filled_state_shares": {"O": 0.98, "Si": 0.01, "Hf": 0.0, "Dy": 0.01, "Gd": 0.0}, "lowest_empty_state_shares": {"O": 0.13, "Si": 0.0, "Hf": 0.87, "Dy": 0.0, "Gd": 0.0}, "threshold_shift_V": 1.097, "largest_force_left_eV_per_angstrom": 0.172, "dopants": {"Dy": {"effective_coordination_number": 5.06, "oxygen_bond_angstrom": 2.267, "share_of_its_oxygens_on_Si": 0.48, "share_of_its_oxygens_on_Hf": 0.52}, "Gd": {"effective_coordination_number": 5.31, "oxygen_bond_angstrom": 2.288, "share_of_its_oxygens_on_Si": 0.67, "share_of_its_oxygens_on_Hf": 0.33}}, "Si_O_Si_bridges": 41, "oxygens_on_one_Si": 14, "O_O_bonds": 0}, "structure_from_the_learned_potentials": {"cell_angstrom": [10.5, 10.5, 29.0], "elements": "O O O Si O O Si O O Si Si Si O O Si Si O Si O Si O Si Si Si O O Si O Si O O O Si Si O O Si O O Si O O Si O O O O O O O O O O Si O Si Si O O Si O O O O O O O O Si O O O O O O O Hf Hf Hf Hf Hf Hf O Hf O Hf O O O O Hf O Hf O O O Hf O O Hf O O O O O O Hf Hf O O O O Hf Hf O O O O O O O O O O Hf O O O O O Hf Hf Hf Hf O Hf O Hf O O O O O Hf Dy Gd Dy O O O O O Dy O O Dy Dy O Gd O O O Dy O", "tags": "10010000100000111011110111110010001010000100001011110011000110000111010121122221211111121222112222112211111121212121211121222121221122221212122111111111111111111111", "positions_angstrom": [[1.756, 10.246, 12.888], [1.394, 6.51, 7.35], [8.62, 4.161, 5.093], [0.603, 6.772, 10.994], [8.257, 10.079, 8.632], [5.277, 7.773, 5.565], [3.845, 8.242, 6.132], [9.301, 0.424, 6.531], [4.891, 8.36, 10.015], [4.896, 7.31, 8.843], [1.675, 0.043, 8.718], [8.517, 4.153, 8.221], [9.757, 8.275, 7.264], [2.667, 0.768, 7.681], [7.516, 0.649, 9.739], [4.101, 2.984, 11.436], [7.101, 7.109, 14.277], [6.628, 7.547, 6.418], [4.359, 5.964, 9.584], [2.105, 0.813, 11.738], [4.519, 6.26, 12.292], [6.993, 8.6, 13.532], [4.367, 3.67, 6.136], [5.485, 9.3, 11.151], [8.626, 0.591, 10.914], [10.494, 5.29, 11.271], [8.993, 4.665, 11.277], [10.486, 7.754, 12.14], [2.022, 5.938, 5.968], [6.277, 7.185, 7.985], [6.184, 10.468, 10.338], [3.202, 4.806, 6.001], [3.911, 0.792, 6.671], [8.727, 9.536, 7.182], [4.214, 2.33, 9.947], [3.847, 7.892, 7.736], [10.435, 2.6, 12.771], [3.892, 2.138, 5.713], [4.679, 3.568, 7.725], [0.535, 7.675, 8.071], [0.061, 2.708, 6.262], [8.125, 5.542, 12.333], [7.195, 4.681, 5.763], [7.486, 8.92, 6.351], [1.434, 8.998, 8.315], [0.747, 5.16, 5.251], [0.739, 1.743, 11.641], [3.81, 9.864, 5.89], [0.045, 7.2, 9.53], [6.727, 2.08, 9.236], [6.631, 8.465, 11.983], [3.296, 1.793, 12.262], [7.202, 4.192, 7.301], [10.064, 4.243, 5.912], [9.146, 3.204, 11.992], [10.368, 1.276, 15.431], [5.148, 2.332, 8.653], [7.341, 6.294, 5.702], [0.371, 0.977, 8.517], [3.584, 5.841, 11.056], [2.172, 0.136, 10.256], [2.702, 7.331, 5.378], [9.688, 4.899, 7.364], [8.979, 2.593, 8.337], [5.714, 4.137, 5.285], [3.136, 4.28, 11.22], [9.752, 0.092, 16.328], [8.387, 4.679, 9.756], [9.943, 1.676, 7.386], [2.209, 6.72, 10.995], [5.21, 1.019, 7.667], [4.393, 9.763, 12.182], [9.893, 0.898, 23.907], [0.697, 3.662, 13.668], [9.197, 5.173, 15.661], [1.144, 3.291, 21.891], [2.896, 4.708, 22.372], [1.144, 2.046, 23.479], [8.149, 7.29, 23.482], [4.781, 3.144, 16.349], [6.396, 4.709, 22.372], [8.015, 3.322, 19.826], [5.689, 7.094, 17.039], [6.469, 5.962, 18.482], [0.615, 4.417, 17.8], [8.005, 8.505, 19.768], [9.381, 7.717, 15.986], [8.155, 8.54, 21.9], [4.946, 10.046, 18.177], [1.145, 5.819, 22.092], [9.896, 9.954, 22.385], [1.147, 8.54, 21.899], [1.028, 3.574, 19.513], [9.798, 4.249, 20.265], [9.899, 8.587, 23.862], [2.895, 8.588, 23.855], [8.145, 2.043, 23.477], [2.893, 3.341, 23.847], [6.497, 9.858, 20.257], [6.541, 0.783, 18.484], [9.894, 3.339, 23.852], [4.644, 0.57, 22.088], [0.843, 1.724, 18.891], [9.621, 2.611, 15.97], [7.935, 9.756, 18.116], [2.845, 4.273, 20.165], [4.627, 8.759, 19.708], [4.632, 3.432, 19.66], [4.647, 5.823, 22.084], [3.194, 7.618, 18.817], [6.392, 3.34, 23.843], [1.199, 9.652, 18.127], [2.893, 9.957, 22.381], [10.154, 6.333, 17.225], [2.9, 6.146, 23.9], [5.068, 4.55, 18.041], [8.147, 0.566, 22.093], [8.566, 1.628, 18.974], [6.196, 7.373, 19.881], [6.397, 4.638, 20.246], [2.894, 0.9, 23.903], [9.864, 9.539, 20.077], [1.143, 0.568, 22.094], [4.642, 3.296, 21.889], [6.394, 9.957, 22.381], [2.965, 9.743, 20.313], [6.396, 6.146, 23.9], [3.433, 4.503, 15.83], [8.151, 3.291, 21.891], [8.147, 5.819, 22.088], [8.003, 3.663, 16.252], [10.018, 0.305, 18.325], [4.643, 2.046, 23.473], [4.648, 7.292, 23.478], [9.896, 6.144, 23.905], [9.896, 4.706, 22.377], [1.423, 1.539, 15.811], [1.147, 7.291, 23.483], [3.97, 2.228, 18.199], [6.398, 8.588, 23.852], [0.331, 6.966, 19.02], [4.646, 8.545, 21.896], [6.392, 0.9, 23.901], [1.384, 8.447, 19.667], [2.928, 0.382, 17.216], [6.098, 5.176, 13.184], [1.318, 4.004, 15.684], [8.213, 7.1, 18.297], [5.422, 3.393, 12.219], [6.104, 9.46, 14.579], [8.575, 9.018, 13.634], [6.33, 4.068, 15.226], [9.922, 10.015, 12.217], [7.933, 4.466, 18.095], [9.983, 1.29, 13.804], [3.367, 7.028, 16.608], [3.852, 10.274, 14.117], [1.303, 6.346, 16.089], [9.351, 6.813, 13.939], [4.139, 1.443, 15.587], [6.662, 2.138, 17.01], [3.252, 9.068, 15.895], [7.385, 8.406, 16.309], [6.225, 2.128, 19.911]]}, "structure_after_r2SCAN": {"cell_angstrom": [10.5, 10.5, 29.0], "elements": "O O O Si O O Si O O Si Si Si O O Si Si O Si O Si O Si Si Si O O Si O Si O O O Si Si O O Si O O Si O O Si O O O O O O O O O O Si O Si Si O O Si O O O O O O O O Si O O O O O O O Hf Hf Hf Hf Hf Hf O Hf O Hf O O O O Hf O Hf O O O Hf O O Hf O O O O O O Hf Hf O O O O Hf Hf O O O O O O O O O O Hf O O O O O Hf Hf Hf Hf O Hf O Hf O O O O O Hf Dy Gd Dy O O O O O Dy O O Dy Dy O Gd O O O Dy O", "tags": "10010000100000111011110111110010001010000100001011110011000110000111010121122221211111121222112222112211111121212121211121222121221122221212122111111111111111111111", "positions_angstrom": [[1.673, 10.356, 12.907], [1.394, 6.51, 7.35], [8.62, 4.161, 5.093], [0.544, 6.807, 10.963], [8.257, 10.079, 8.632], [5.277, 7.773, 5.565], [3.845, 8.242, 6.132], [9.301, 0.424, 6.531], [4.78, 8.355, 10.018], [4.896, 7.31, 8.843], [1.675, 0.043, 8.718], [8.517, 4.153, 8.221], [9.757, 8.275, 7.264], [2.667, 0.768, 7.681], [7.483, 0.664, 9.692], [4.015, 3.04, 11.372], [6.967, 7.266, 14.225], [6.628, 7.547, 6.418], [4.364, 5.952, 9.57], [2.017, 0.892, 11.72], [4.358, 6.321, 12.261], [6.908, 8.737, 13.444], [4.367, 3.67, 6.136], [5.375, 9.375, 11.072], [8.55, 0.627, 10.903], [10.438, 5.331, 11.27], [8.917, 4.753, 11.239], [10.468, 7.815, 12.108], [2.022, 5.938, 5.968], [6.277, 7.185, 7.985], [6.128, 10.462, 10.208], [3.202, 4.806, 6.001], [3.911, 0.792, 6.671], [8.727, 9.536, 7.182], [4.178, 2.325, 9.925], [3.847, 7.892, 7.736], [10.248, 2.636, 12.684], [3.892, 2.138, 5.713], [4.679, 3.568, 7.725], [0.535, 7.675, 8.071], [0.061, 2.708, 6.262], [8.071, 5.661, 12.289], [7.195, 4.681, 5.763], [7.486, 8.92, 6.351], [1.434, 8.998, 8.315], [0.747, 5.16, 5.251], [0.634, 1.797, 11.603], [3.81, 9.864, 5.89], [-0.026, 7.222, 9.51], [6.716, 2.114, 9.235], [6.498, 8.535, 11.926], [3.191, 1.891, 12.233], [7.202, 4.192, 7.301], [10.064, 4.243, 5.912], [8.989, 3.263, 11.894], [9.956, 1.41, 15.334], [5.148, 2.332, 8.653], [7.341, 6.294, 5.702], [0.371, 0.977, 8.517], [3.497, 5.871, 10.982], [2.093, 0.144, 10.28], [2.702, 7.331, 5.378], [9.688, 4.899, 7.364], [8.979, 2.593, 8.337], [5.714, 4.137, 5.285], [3.026, 4.314, 11.138], [9.285, 0.271, 16.25], [8.344, 4.757, 9.718], [9.943, 1.676, 7.386], [2.145, 6.766, 10.892], [5.21, 1.019, 7.667], [4.299, 9.924, 12.079], [9.415, 1.08, 23.759], [0.452, 3.716, 13.61], [8.767, 5.325, 15.641], [0.666, 3.473, 21.743], [2.419, 4.89, 22.225], [0.666, 2.228, 23.331], [7.672, 7.472, 23.334], [4.358, 3.311, 16.232], [5.918, 4.891, 22.224], [7.543, 3.483, 19.694], [5.283, 7.21, 16.898], [6.028, 6.118, 18.368], [0.158, 4.545, 17.712], [7.536, 8.676, 19.643], [9.046, 7.893, 16.011], [7.677, 8.722, 21.752], [4.508, 10.233, 18.051], [0.668, 6.001, 21.944], [9.419, 10.136, 22.237], [0.67, 8.722, 21.751], [0.561, 3.744, 19.434], [9.318, 4.42, 20.142], [9.422, 8.769, 23.714], [2.417, 8.771, 23.707], [7.667, 2.225, 23.329], [2.416, 3.523, 23.7], [6.029, 10.04, 20.136], [6.112, 0.945, 18.36], [9.416, 3.521, 23.705], [4.167, 0.752, 21.94], [0.322, 1.904, 18.868], [9.133, 2.749, 15.719], [7.48, 9.898, 18.013], [2.388, 4.448, 20.046], [4.172, 8.958, 19.565], [4.158, 3.595, 19.511], [4.169, 6.005, 21.936], [2.752, 7.827, 18.662], [5.915, 3.522, 23.695], [0.751, 9.847, 18.002], [2.416, 10.139, 22.233], [9.726, 6.453, 17.181], [2.422, 6.328, 23.753], [4.641, 4.7, 17.921], [7.67, 0.749, 21.945], [8.089, 1.785, 18.852], [5.712, 7.573, 19.71], [5.934, 4.816, 20.124], [2.417, 1.082, 23.756], [9.399, 9.704, 19.949], [0.665, 0.75, 21.946], [4.165, 3.478, 21.741], [5.917, 10.14, 22.233], [2.506, 9.922, 20.184], [5.919, 6.328, 23.752], [3.02, 4.667, 15.739], [7.673, 3.473, 21.743], [7.67, 6.002, 21.941], [7.574, 3.806, 16.149], [9.572, 0.476, 18.232], [4.166, 2.228, 23.325], [4.17, 7.475, 23.331], [9.418, 6.326, 23.757], [9.419, 4.888, 22.229], [0.968, 1.714, 15.842], [0.669, 7.473, 23.335], [3.484, 2.411, 18.059], [5.92, 8.77, 23.705], [-0.049, 7.113, 18.942], [4.168, 8.727, 21.749], [5.915, 1.082, 23.753], [0.947, 8.644, 19.525], [2.514, 0.527, 17.044], [6.006, 5.301, 13.096], [0.928, 4.148, 15.622], [7.796, 7.213, 18.259], [5.332, 3.487, 12.143], [5.995, 9.619, 14.472], [8.495, 9.117, 13.51], [5.917, 4.229, 15.154], [9.873, 10.048, 12.113], [7.474, 4.605, 17.989], [9.77, 1.326, 13.688], [2.939, 7.175, 16.466], [3.73, 10.376, 14.032], [0.846, 6.471, 15.966], [9.267, 6.941, 13.937], [3.746, 1.598, 15.468], [6.214, 2.297, 16.902], [2.932, 9.201, 15.76], [7.012, 8.504, 16.219], [5.754, 2.315, 19.75]]}, "notes_on_the_results": {"known_limit": "Where our DFT code holds a lanthanide's 4f shell in the core, it uses pslibrary's PAW files with an added f projector. That projector was set by agreement with VASP, so a repeat in VASP isn't wholly independent. "}, "run_times": ["melt and quench of 2 cells with the learned potential PET-MAD, 64 runs (164 atoms): 3,601 to 6,739 s each on 4 vCPUs (AMD EPYC).", "r²SCAN relaxation in VASP, 128 runs (164 atoms): 1,107 to 6,938 s each on 16 vCPUs (AMD EPYC, Intel Xeon).", "HSE06 single point in VASP, 4 runs (164 atoms): 1,391 to 2,169 s each on 16 vCPUs (AMD EPYC, Intel Xeon)."]}